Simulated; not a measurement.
{"formula": "Sn7SBr12", "space_group": "R-3", "property": "electric field gradients and quadrupole couplings", "method": {"name": "r²SCAN+rVV10", "program": "dft", "known_error": "In our tests on 74 crystals, 83 quadrupole couplings of various elements lay typically 10% from the measured ones, and within 25% four times in five, though small ones can be far off."}, "notes": ["The gradients are for atoms at rest. Vzz is the tensor's principal value of largest size. A coupling is the size of eQVzz/h, for the isotope's tabulated quadrupole moment Q (Stone, IAEA, INDC(NDS)-0833, 2021). A site's number counts its element's sites in the structure's order.", "Spin–orbit coupling is left out, which can move the gradients at and beside Sn. In our tests it moved some heavy elements' by next to nothing, and Bi's in Bi₂Se₃ by over half.", "The remaining notes are on the crystal's structure and ground state.", "The gap of a halide in r²SCAN+rVV10 is typically 25 to 35% too narrow, by our tests."], "caution": "Some of these results are doubtful; see the notes after them.", "values": {"sites": {"Sn1": {"Vzz_1e21_V_per_m2": -1.17, "asymmetry": 0.0}, "Sn2": {"Vzz_1e21_V_per_m2": -2.08, "asymmetry": 0.2}, "S": {"Vzz_1e21_V_per_m2": 0.42, "asymmetry": 0.0, "isotope": "33S", "quadrupole_coupling_size_MHz": 0.704, "highest_NQR_line_MHz": 0.352}, "Br1": {"Vzz_1e21_V_per_m2": -22.1, "asymmetry": 0.63, "Vzz_axis": "at 89° to its shortest bond (to Sn)", "isotope": "79Br", "quadrupole_coupling_size_MHz": 165, "highest_NQR_line_MHz": 87.8}, "Br2": {"Vzz_1e21_V_per_m2": 4.1, "asymmetry": 0.82, "Vzz_axis": "at 13° to its shortest bond (to Sn)", "isotope": "79Br", "quadrupole_coupling_size_MHz": 30.6, "highest_NQR_line_MHz": 16.9}}}, "structure": {"cell": {"a": 15.024, "c": 10.425}, "sites": [["Sn", "3a", 0, 0, 0], ["Sn", "18f", 0.0513, 0.1793, 0.3364], ["S", "3b", 0, 0, 0.5], ["Br", "18f", 0.0261, 0.592, 0.1579], ["Br", "18f", 0.0455, 0.1793, 0.8323]], "relaxed_in": "r²SCAN+rVV10", "starting_structure": "a calculated one from the Alexandria database"}, "ground_state": {"method": "r²SCAN+rVV10", "program": "dft", "energy_above_hull_meV_per_atom": 70, "magnetic_order": "none"}, "notes_on_the_results": {"notes": ["By Löwdin's projections, Br1's p orbital along the axis of Vzz holds 1.94 electrons, and the two across it 1.70 each on average; Br2's p orbital along the axis of Vzz holds 1.76 electrons, and the two across it 1.78 each on average. These counts move charge from anions to cations, so they compare only between sites with like neighbours, and to about 0.03 electron. In our tests such counts followed large changes of a gradient, but not always those of about 10%.", "Where the asymmetry is near 1, Vzz's sign and axis say little."]}, "run_times": {"this_property": ["r²SCAN+rVV10 single point with electric field gradients (20 atoms, 4×4×4 k-mesh): 15 s on 16 vCPUs (Intel Xeon).", "r²SCAN+rVV10 single point (20 atoms, 4×4×4 k-mesh): 11 s on 16 vCPUs (Intel Xeon).", "Together these used 6.9 vCPU-minutes."]}}